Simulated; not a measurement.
{"material": "AlAs₀.₁₂₅P₀.₈₁₂₅Sb₀.₀₆₂₅/Ge on GaAs(110)", "family": "junctions between semiconductors of different families", "design": {"substrate": "GaAs", "face": "110", "first": "AlAs0.125P0.8125Sb0.0625", "second": "Ge"}, "junction": "AlAs₀.₁₂₅P₀.₈₁₂₅Sb₀.₀₆₂₅/Ge on GaAs(110)", "substrate": "GaAs", "face": "110", "method": "VASP. Each layer is strained to the substrate's lattice and relaxed in r²SCAN+rVV10. Its band edges are HSE06's, plus the shift that spin–orbit coupling gives the valence edge in r²SCAN. A superlattice of the two, relaxed in r²SCAN, lines them up. An alloy's conduction edge is the centre of its lowest unfolded valley. Its valence edge comes from the centre of its cell's three top levels, split again by the standard three-band formula, with its parents' calculated splitting under this strain and the cell's own strength of spin–orbit coupling.", "check_against_measurements": {"summary": "Against 14 measured junctions between families, the barrier for holes missed by 0.38 eV on average and by up to 0.75. Ten have germanium or its tin alloy as one side, six of them from one laboratory, and all ten steps came out too large in size. Only two join a III–V to a II–VI, and both came out about 0.2 eV too small. The other two, with silicon and copper chloride, came out 0.6 eV too small, and silicon-rich layers were left out of these rules after that was seen. Ten were measured on (001), where the offset depends on the interface's make-up, and all were calculated on (110). Barriers for electrons missed by 0.34 on average, their changes were no better than predicting none, and the gaps weren't scored.", "properties": {"barrier for holes": {"bar": "missed, with values 0.38 eV off on average against a bar of 0.34, though its error in a change is 0.17 where predicting no change has 0.49", "least_change_taken_as_resolved": "0.65 eV"}}, "failed": {"barrier for electrons": "an error in a change of 0.34 eV, against a bar of 0.17 and 0.33 for predicting no change"}}, "limits": "The atoms are at rest and the interfaces abrupt. Each layer is taken as coherent and uniform, whether or not it could be grown so. This method's gaps are mostly too small, by up to about 0.3 eV in cubic III–V compounds, 0.5 in cubic II–VI ones and 0.9 in ZnO, so it can close a narrow gap that is really open. Real interfaces between families mix and dope each other, which is left out. Against the centre of the top levels in cells of 256 atoms, in r²SCAN without spin–orbit coupling, an alloy's valence edge was mostly within 0.04 eV, but up to 0.12 too low in alloys of very unlike anions, whose highest, partly localised level lay up to 0.18 above it. The small cell also mixes the valleys, so the conduction edge can lie 0.3 eV above the cell's lowest level, and is then uncertain by about 0.1.", "definition": "A barrier is the step in energy that a carrier meets in passing from the first layer into the second, as the mean of the superlattice's two interfaces. For electrons it is the second layer's conduction edge less the first's, and for holes the first layer's valence edge less the second's.", "barriers_eV": {"HSE06": {"electrons": 0.223, "holes": -1.267}, "HSE06 with spin–orbit coupling": {"electrons": 0.223, "holes": -1.326}}, "alignment_as_calculated": "of type II, with electrons in the first layer and holes in the second, whose edges lie 0.49 eV apart (within the method's error of touching), though its smaller barrier is near enough to zero for the method's error to change the type", "first_layer": {"material": "AlAs0.125P0.8125Sb0.0625", "cell": "one special quasirandom structure of 32 atoms", "unstrained_a_by_Vegards_law_A": 5.532, "mean_strain_in_plane_percent": 2.15, "strain_along_growth_axis_percent": -1.23, "mean_tensile_stress_in_plane_GPa": 3.8, "mean_bond_lengths_A": {"Al–As": 2.465, "Al–P": 2.402, "Al–Sb": 2.595}, "band_gap_eV": {"HSE06": 1.85, "HSE06 with spin–orbit coupling": 1.815}, "HSE06_valleys_above_conduction_edge_eV": {"X": [0.0, 0.0, 0.02], "Δ": [0.14, 0.14, 0.16], "L": [0.88, 0.87, 1.16, 1.17], "Γ": [1.25]}, "splitting_of_top_two_valence_bands_from_its_parents_under_this_strain_eV": 0.205, "small_cells_own_highest_level_above_the_valence_edge_eV": 0.067, "structure_before_relaxing": {"cell_A": [[7.992, 0.0, 0.0], [0.0, 11.302, 0.0], [0.0, 0.0, 7.724]], "symbols": ["Al", "As", "Al", "As", "Al", "P", "Al", "P", "Al", "P", "Al", "Sb", "Al", "P", "Al", "P", "Al", "P", "Al", "P", "Al", "P", "Al", "P", "Al", "P", "Al", "P", "Al", "P", "Al", "P"], "positions_A": [[0.0, 0.0, 0.966], [0.0, 1.413, 2.897], [1.998, 2.826, 2.897], [1.998, 4.238, 0.966], [0.0, 0.0, 4.828], [0.0, 1.413, 6.759], [1.998, 2.826, 6.759], [1.998, 4.238, 4.828], [0.0, 5.651, 0.966], [0.0, 7.064, 2.897], [1.998, 8.476, 2.897], [1.998, 9.889, 0.966], [0.0, 5.651, 4.828], [0.0, 7.064, 6.759], [1.998, 8.476, 6.759], [1.998, 9.889, 4.828], [3.996, 0.0, 0.966], [3.996, 1.413, 2.897], [5.994, 2.826, 2.897], [5.994, 4.238, 0.966], [3.996, 0.0, 4.828], [3.996, 1.413, 6.759], [5.994, 2.826, 6.759], [5.994, 4.238, 4.828], [3.996, 5.651, 0.966], [3.996, 7.064, 2.897], [5.994, 8.476, 2.897], [5.994, 9.889, 0.966], [3.996, 5.651, 4.828], [3.996, 7.064, 6.759], [5.994, 8.476, 6.759], [5.994, 9.889, 4.828]]}, "structure_after_relaxing": {"cell_A": [[7.992, 0.0, 0.0], [0.0, 11.302, 0.0], [0.0, 0.0, 7.727]], "symbols": ["Al", "As", "Al", "As", "Al", "P", "Al", "P", "Al", "P", "Al", "Sb", "Al", "P", "Al", "P", "Al", "P", "Al", "P", "Al", "P", "Al", "P", "Al", "P", "Al", "P", "Al", "P", "Al", "P"], "positions_A": [[-0.142, 0.069, 0.921], [-0.027, 1.454, 2.93], [2.042, 2.82, 2.938], [2.004, 4.264, 0.958], [-0.01, -0.06, 4.868], [-0.031, 1.452, 6.723], [2.0, 2.786, 6.721], [2.005, 4.259, 4.838], [-0.043, 5.669, 0.966], [-0.032, 7.047, 2.927], [1.998, 8.344, 3.028], [2.004, 9.901, 0.963], [-0.023, 5.608, 4.83], [-0.032, 7.047, 6.733], [2.003, 8.336, 6.635], [2.006, 9.882, 4.837], [4.132, 0.106, 0.965], [4.029, 1.452, 2.932], [5.954, 2.883, 2.92], [5.987, 4.261, 0.957], [4.009, -0.023, 4.833], [4.026, 1.452, 6.728], [5.991, 2.847, 6.735], [5.987, 4.266, 4.837], [4.038, 5.677, 0.96], [4.027, 7.048, 2.926], [5.993, 8.473, 2.912], [5.983, 9.888, 0.959], [4.019, 5.616, 4.836], [4.028, 7.049, 6.732], [5.987, 8.465, 6.746], [5.987, 9.89, 4.835]]}}, "second_layer": {"material": "Ge", "cell": "four atoms", "unstrained_a_by_Vegards_law_A": 5.65, "mean_strain_in_plane_percent": 0.02, "strain_along_growth_axis_percent": 0.04, "mean_tensile_stress_in_plane_GPa": -0.0, "mean_bond_lengths_A": {"Ge–Ge": 2.447}, "band_gap_eV": {"HSE06": 0.806, "HSE06 with spin–orbit coupling": 0.711}, "HSE06_valleys_above_conduction_edge_eV": {"L": [0.0, 0.0, -0.0, -0.0], "Γ": [0.08], "Δ": [0.24, 0.24, 0.24], "X": [0.44, 0.44, 0.44]}, "r2SCAN_splitting_of_top_two_valence_bands_eV": 0.002, "structure_before_relaxing": {"cell_A": [[3.996, 0.0, 0.0], [0.0, 5.651, 0.0], [0.0, 0.0, 3.995]], "symbols": ["Ge", "Ge", "Ge", "Ge"], "positions_A": [[0.0, 0.0, 0.999], [0.0, 1.413, 2.996], [1.998, 2.826, 2.996], [1.998, 4.238, 0.999]]}, "structure_after_relaxing": {"cell_A": [[3.996, 0.0, 0.0], [0.0, 5.651, 0.0], [0.0, 0.0, 3.997]], "symbols": ["Ge", "Ge", "Ge", "Ge"], "positions_A": [[0.0, 0.0, 0.999], [-0.0, 1.413, 2.998], [1.998, 2.826, 2.998], [1.998, 4.238, 0.999]]}}, "superlattice_before_relaxing": {"cell_A": [[7.992, 0.0, 0.0], [0.0, 11.302, 0.0], [0.0, 0.0, 31.441]], "symbols": ["Al", "As", "Al", "As", "Al", "P", "Al", "P", "Al", "P", "Al", "Sb", "Al", "P", "Al", "P", "Al", "P", "Al", "P", "Al", "P", "Al", "P", "Al", "P", "Al", "P", "Al", "P", "Al", "P", "Al", "As", "Al", "As", "Al", "P", "Al", "P", "Al", "P", "Al", "Sb", "Al", "P", "Al", "P", "Al", "P", "Al", "P", "Al", "P", "Al", "P", "Al", "P", "Al", "P", "Al", "P", "Al", "P", "Ge", "Ge", "Ge", "Ge", "Ge", "Ge", "Ge", "Ge", "Ge", "Ge", "Ge", "Ge", "Ge", "Ge", "Ge", "Ge", "Ge", "Ge", "Ge", "Ge", "Ge", "Ge", "Ge", "Ge", "Ge", "Ge", "Ge", "Ge", "Ge", "Ge", "Ge", "Ge", "Ge", "Ge", "Ge", "Ge", "Ge", "Ge", "Ge", "Ge", "Ge", "Ge", "Ge", "Ge", "Ge", "Ge", "Ge", "Ge", "Ge", "Ge", "Ge", "Ge", "Ge", "Ge", "Ge", "Ge", "Ge", "Ge", "Ge", "Ge", "Ge", "Ge", "Ge", "Ge"], "positions_A": [[7.85, 0.069, 0.921], [7.964, 1.454, 2.93], [2.042, 2.82, 2.938], [2.004, 4.264, 0.958], [7.982, 11.242, 4.868], [7.961, 1.452, 6.723], [2.0, 2.786, 6.721], [2.005, 4.259, 4.838], [7.949, 5.669, 0.966], [7.96, 7.047, 2.927], [1.998, 8.344, 3.028], [2.004, 9.901, 0.963], [7.969, 5.608, 4.83], [7.96, 7.047, 6.733], [2.003, 8.336, 6.635], [2.006, 9.882, 4.837], [4.132, 0.106, 0.965], [4.029, 1.452, 2.932], [5.954, 2.883, 2.92], [5.987, 4.261, 0.957], [4.009, 11.279, 4.833], [4.026, 1.452, 6.728], [5.991, 2.847, 6.735], [5.987, 4.266, 4.837], [4.038, 5.677, 0.96], [4.027, 7.048, 2.926], [5.993, 8.473, 2.912], [5.983, 9.888, 0.959], [4.019, 5.616, 4.836], [4.028, 7.049, 6.732], [5.987, 8.465, 6.746], [5.987, 9.89, 4.835], [7.85, 0.069, 8.648], [7.964, 1.454, 10.657], [2.042, 2.82, 10.664], [2.004, 4.264, 8.685], [7.982, 11.242, 12.594], [7.961, 1.452, 14.45], [2.0, 2.786, 14.448], [2.005, 4.259, 12.564], [7.949, 5.669, 8.693], [7.96, 7.047, 10.654], [1.998, 8.344, 10.755], [2.004, 9.901, 8.689], [7.969, 5.608, 12.557], [7.96, 7.047, 14.46], [2.003, 8.336, 14.362], [2.006, 9.882, 12.564], [4.132, 0.106, 8.692], [4.029, 1.452, 10.659], [5.954, 2.883, 10.647], [5.987, 4.261, 8.684], [4.009, 11.279, 12.56], [4.026, 1.452, 14.455], [5.991, 2.847, 14.462], [5.987, 4.266, 12.564], [4.038, 5.677, 8.687], [4.027, 7.048, 10.653], [5.993, 8.473, 10.639], [5.983, 9.888, 8.686], [4.019, 5.616, 12.563], [4.028, 7.049, 14.459], [5.987, 8.465, 14.473], [5.987, 9.89, 12.562], [0.0, 0.0, 16.453], [0.0, 1.413, 18.451], [1.998, 2.826, 18.451], [1.998, 4.238, 16.453], [0.0, 0.0, 20.45], [0.0, 1.413, 22.448], [1.998, 2.826, 22.448], [1.998, 4.238, 20.45], [0.0, 0.0, 24.447], [0.0, 1.413, 26.445], [1.998, 2.826, 26.445], [1.998, 4.238, 24.447], [0.0, 0.0, 28.443], [0.0, 1.413, 30.442], [1.998, 2.826, 30.442], [1.998, 4.238, 28.443], [0.0, 5.651, 16.453], [0.0, 7.064, 18.451], [1.998, 8.477, 18.451], [1.998, 9.889, 16.453], [0.0, 5.651, 20.45], [0.0, 7.064, 22.448], [1.998, 8.477, 22.448], [1.998, 9.889, 20.45], [0.0, 5.651, 24.447], [0.0, 7.064, 26.445], [1.998, 8.477, 26.445], [1.998, 9.889, 24.447], [0.0, 5.651, 28.443], [0.0, 7.064, 30.442], [1.998, 8.477, 30.442], [1.998, 9.889, 28.443], [3.996, 0.0, 16.453], [3.996, 1.413, 18.451], [5.994, 2.826, 18.451], [5.994, 4.238, 16.453], [3.996, 0.0, 20.45], [3.996, 1.413, 22.448], [5.994, 2.826, 22.448], [5.994, 4.238, 20.45], [3.996, 0.0, 24.447], [3.996, 1.413, 26.445], [5.994, 2.826, 26.445], [5.994, 4.238, 24.447], [3.996, 0.0, 28.443], [3.996, 1.413, 30.442], [5.994, 2.826, 30.442], [5.994, 4.238, 28.443], [3.996, 5.651, 16.453], [3.996, 7.064, 18.451], [5.994, 8.477, 18.451], [5.994, 9.889, 16.453], [3.996, 5.651, 20.45], [3.996, 7.064, 22.448], [5.994, 8.477, 22.448], [5.994, 9.889, 20.45], [3.996, 5.651, 24.447], [3.996, 7.064, 26.445], [5.994, 8.477, 26.445], [5.994, 9.889, 24.447], [3.996, 5.651, 28.443], [3.996, 7.064, 30.442], [5.994, 8.477, 30.442], [5.994, 9.889, 28.443]]}, "superlattice_after_relaxing": {"cell_A": [[7.992, 0.0, 0.0], [0.0, 11.302, 0.0], [0.0, 0.0, 31.441]], "symbols": ["Al", "As", "Al", "As", "Al", "P", "Al", "P", "Al", "P", "Al", "Sb", "Al", "P", "Al", "P", "Al", "P", "Al", "P", "Al", "P", "Al", "P", "Al", "P", "Al", "P", "Al", "P", "Al", "P", "Al", "As", "Al", "As", "Al", "P", "Al", "P", "Al", "P", "Al", "Sb", "Al", "P", "Al", "P", "Al", "P", "Al", "P", "Al", "P", "Al", "P", "Al", "P", "Al", "P", "Al", "P", "Al", "P", "Ge", "Ge", "Ge", "Ge", "Ge", "Ge", "Ge", "Ge", "Ge", "Ge", "Ge", "Ge", "Ge", "Ge", "Ge", "Ge", "Ge", "Ge", "Ge", "Ge", "Ge", "Ge", "Ge", "Ge", "Ge", "Ge", "Ge", "Ge", "Ge", "Ge", "Ge", "Ge", "Ge", "Ge", "Ge", "Ge", "Ge", "Ge", "Ge", "Ge", "Ge", "Ge", "Ge", "Ge", "Ge", "Ge", "Ge", "Ge", "Ge", "Ge", "Ge", "Ge", "Ge", "Ge", "Ge", "Ge", "Ge", "Ge", "Ge", "Ge", "Ge", "Ge", "Ge", "Ge"], "positions_A": [[7.83, -0.008, 0.972], [7.966, 1.362, 2.986], [2.043, 2.715, 2.967], [2.005, 4.212, 1.02], [7.982, 11.151, 4.912], [7.962, 1.363, 6.761], [2.0, 2.695, 6.741], [2.005, 4.168, 4.859], [7.943, 5.604, 1.029], [7.962, 6.96, 2.993], [1.998, 8.245, 3.038], [2.004, 9.844, 0.982], [7.971, 5.516, 4.878], [7.961, 6.962, 6.769], [2.003, 8.252, 6.656], [2.006, 9.794, 4.848], [4.15, 0.034, 1.031], [4.027, 1.36, 3.0], [5.954, 2.779, 2.947], [5.986, 4.204, 1.009], [4.009, 11.186, 4.881], [4.025, 1.364, 6.765], [5.992, 2.756, 6.754], [5.988, 4.177, 4.856], [4.044, 5.617, 1.017], [4.026, 6.96, 2.992], [5.993, 8.365, 2.951], [5.981, 9.807, 1.02], [4.017, 5.523, 4.883], [4.027, 6.964, 6.769], [5.988, 8.376, 6.764], [5.988, 9.803, 4.857], [7.849, -0.017, 8.684], [7.961, 1.375, 10.69], [2.043, 2.73, 10.666], [2.004, 4.178, 8.694], [7.988, 11.131, 12.604], [7.996, 1.339, 14.455], [1.999, 2.717, 14.439], [2.006, 4.172, 12.55], [7.95, 5.58, 8.719], [7.957, 6.957, 10.677], [1.998, 8.243, 10.786], [2.004, 9.811, 8.721], [7.981, 5.513, 12.574], [7.995, 7.003, 14.447], [2.001, 8.371, 14.484], [2.008, 9.791, 12.585], [4.133, 0.017, 8.72], [4.032, 1.371, 10.679], [5.954, 2.807, 10.655], [5.987, 4.177, 8.693], [4.003, 11.171, 12.556], [3.993, 1.343, 14.44], [5.994, 2.702, 14.445], [5.986, 4.176, 12.577], [4.038, 5.588, 8.714], [4.031, 6.957, 10.679], [5.993, 8.382, 10.634], [5.983, 9.802, 8.693], [4.007, 5.526, 12.587], [3.993, 7.006, 14.461], [5.992, 8.365, 14.444], [5.986, 9.796, 12.538], [0.001, 0.044, 16.45], [-0.0, 1.521, 18.413], [1.998, 2.941, 18.433], [1.997, 4.256, 16.376], [-0.0, 0.097, 20.411], [-0.002, 1.511, 22.413], [1.998, 2.924, 22.437], [1.998, 4.334, 20.438], [0.0, 0.097, 24.41], [0.006, 1.504, 26.411], [1.997, 2.927, 26.443], [1.998, 4.337, 24.439], [-0.003, 0.124, 28.427], [-0.041, 1.483, 30.462], [1.998, 2.853, 30.407], [1.996, 4.344, 28.448], [-0.001, 5.689, 16.434], [0.0, 7.168, 18.403], [1.999, 8.589, 18.44], [1.996, 9.915, 16.4], [-0.001, 5.748, 20.406], [-0.002, 7.158, 22.413], [1.998, 8.569, 22.424], [1.998, 9.984, 20.437], [-0.001, 5.751, 24.419], [0.007, 7.17, 26.415], [1.998, 8.595, 26.403], [1.998, 9.99, 24.406], [-0.011, 5.761, 28.413], [-0.029, 7.072, 30.47], [2.0, 8.417, 30.264], [1.996, 9.997, 28.404], [3.996, 0.04, 16.436], [3.996, 1.52, 18.404], [5.994, 2.94, 18.433], [5.995, 4.253, 16.375], [3.996, 0.098, 20.407], [3.998, 1.511, 22.413], [5.994, 2.927, 22.435], [5.994, 4.334, 20.437], [3.995, 0.099, 24.415], [3.989, 1.504, 26.421], [5.994, 2.906, 26.434], [5.993, 4.333, 24.44], [3.998, 0.121, 28.441], [4.035, 1.483, 30.481], [5.992, 2.949, 30.402], [5.994, 4.357, 28.404], [3.997, 5.685, 16.439], [3.996, 7.166, 18.405], [5.993, 8.589, 18.429], [5.996, 9.913, 16.375], [3.997, 5.748, 20.408], [3.997, 7.158, 22.413], [5.993, 8.574, 22.439], [5.994, 9.983, 20.438], [3.997, 5.751, 24.418], [3.988, 7.169, 26.413], [5.993, 8.576, 26.451], [5.993, 9.986, 24.443], [4.005, 5.756, 28.405], [4.024, 7.072, 30.456], [5.989, 8.545, 30.422], [5.994, 10.01, 28.449]]}, "run_times": ["r²SCAN+rVV10 relaxation of a strained layer in VASP, 2 runs (4 to 32 atoms): 121 to 1,271 s each on 16 vCPUs (AMD EPYC).", "r²SCAN and HSE06 levels of a strained layer in VASP, 2 runs (4 to 32 atoms): 413 to 623 s each on 16 vCPUs (AMD EPYC).", "r²SCAN levels of a strained layer, without and with spin–orbit coupling, in VASP, 2 runs (4 to 32 atoms): 45 to 305 s each on 16 vCPUs (AMD EPYC).", "r²SCAN relaxation of the superlattice in VASP (128 atoms): 1,775 s on 60 vCPUs (AMD EPYC)."]}